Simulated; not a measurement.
{"property": "XPS core-level shifts at a defect", "host": "β-Ga₂O₃", "formula": "Ga2O3", "space_group": "C2/m", "defect": "an interstitial N", "symbol": "N_i(+3)", "charge": 3, "series": ["Core-level shifts of N in β-Ga₂O₃", "Core-level shifts of the host's atoms around an interstitial guest in β-Ga₂O₃"], "method": "Every value is calculated by DFT, and not measured, in the plane-wave PAW program VASP 6.6.1. The cell has 170 sites, on a lattice from r²SCAN in our DFT code, with one mean-value k-point, a cutoff of 410 eV, a finer grid for the density than usual and the PAW files Ga_d_GW, N and O. The start is the lowest state of this charge in an earlier search of many sites, shapes and spins, in r²SCAN and HSE06. Its relaxation is in the meta-GGA r²SCAN, as a closed shell. That state's bonds, charges and core levels are used to choose at most three atoms, within 5.5 Å of the defect. On that structure, r²SCAN, the screened hybrid HSE06 and the GGA PBEsol give each one's binding energy as the difference of two total energies (ΔSCF), without and with a whole core hole. Its electron leaves the cell, the valence electrons relax, and the atoms and the other core electrons are held. The hole has no spin, and there is no spin–orbit coupling. Such an energy holds a constant of the PAW file, so only its shift is given, from a reference in the same supercell. Our own code aligns each cell with the perfect one by its far atoms' core levels, and takes out the potential of a charged defect's images, as Kumagai and Oba's point charges (Phys. Rev. B 89, 195205) in the crystal's calculated static permittivity. Bader charges are from critic2, with the smooth valence density summed in the whole density's basins, so they can differ from all-electron ones. The warm-ups start from neutral atoms' density, which in a charged cell draws a harmless warning from VASP's mixer (BRMIX).", "definitions": "A positive shift is to a higher binding energy. It's that between two peaks of one sample, with one Fermi level, in the limit of few defects. A defect that moves the Fermi level also moves all the peaks together, which isn't counted. A charged defect's own potential is counted, with no screening by free carriers or by a nearby defect of the other sign. The initial-state part is from the Kohn–Sham core level in the ground state, and the screening part is the rest, which is negative where the electrons screen the hole better than at the reference. The final state is the one that an SCF with a closed shell reached, and there are no satellites, widths or intensities. Few atoms lie beside a dilute defect, so a shift doesn't show that its peak could be seen. A small v is a vacancy.", "lab_check": "This method missed its lab check, whose mark was a mean miss of 25%. On 36 shifts of a host's atom with one or two known bonds changed, r²SCAN's mean miss was 0.63 eV, or 56% of the measured shifts' mean size (59% in HSE06 and 52% in PBEsol). Of the 34 that were measured at 0.3 eV or more, it gave 33 the right sign and 1 almost no shift, but it gave the smaller shift of Si–H in silicon the wrong sign. All are lines of O, C, Si, Ge or As, so no metal's line was checked, and none was measured at a lone defect in a bulk crystal. They are of the same bond at a surface, at an interface or in a film, where its strain, screening and charge differ. Our shift was too large in 13 of the 14 where our defect was charged (mostly O–H), and too small in 15 of the 22 where it was neutral. On 6 shifts between two forms of a guest, mostly in heavily doped or implanted samples, r²SCAN's mean miss was 2.55 eV (89%), with every sign right. Most of that miss is from two shifts in SiO₂ between forms of opposite charge, which it made about 2.5 times too large.", "known_error": "In our tests in r²SCAN, a cell about twice as large moved 35 shifts at 16 charged defects by a mean 0.02 eV (1.5% of their mean size) and at most 0.08, and 12 shifts at 6 neutral ones by a mean 0.04 eV (6%) and at most 0.15, at a deep defect in silicon. A cutoff of 600 eV with harder PAW files for the light elements moved 20 shifts by a mean 0.01 eV (0.7%). Like atoms' core levels in the perfect cells differ by up to 0.04 eV, and mostly by under 0.01, so a shift of under 0.1 eV means little. Searching 47 defects again, with three times the random moves, found a state that was over 0.1 eV lower at 5 of their 154 stable charges (3%), all in oxides.", "notes": ["In the search for starts, the same atoms had a lower state as another defect, so this one is metastable."], "lines": [{"line": "N 1s", "atom": "N1", "which": "the defect's own N", "neighbours_in_r²SCAN": "3 O at 1.39 to 1.44 Å and 2 Ga at 2.29 to 2.30 Å", "Bader_charge_in_r²SCAN_e": 0.36, "against": "the line of N_O(-1) in the same crystal", "shift_eV": {"r²SCAN": 9.26, "HSE06": 9.41, "PBEsol": 8.83}, "agreement_between_methods": "The three methods agree on the sign. They span 0.58 eV, or 6% of their mean size.", "parts_in_r²SCAN_eV": {"initial_state": 8.46, "screening": 0.8}, "alignment_and_images_included_in_r²SCAN_eV": 1.22, "reference_sites_in_r²SCAN": [{"neighbours": "4 Ga at 1.85 to 1.97 Å", "Bader_charge_e": -1.59}]}, {"line": "O 1s", "atom": "O2", "which": "the O whose bonds the defect changes most, or one of several such, which is on or near a site of its own, 1.4 Å from the nearest part of the defect", "neighbours_in_r²SCAN": "1 N at 1.39 Å and 1 Ga at 1.96 Å", "Bader_charge_in_r²SCAN_e": -0.83, "against": "the line of O on the same kind of site in the perfect crystal", "shift_eV": {"r²SCAN": 3.62, "HSE06": 3.7, "PBEsol": 3.48}, "shift_from_the_mean_line_of_all_its_sites_eV": {"r²SCAN": 3.4, "HSE06": 3.47, "PBEsol": 3.26}, "agreement_between_methods": "The three methods agree on the sign. They span 0.22 eV, or 6% of their mean size.", "parts_in_r²SCAN_eV": {"initial_state": 3.64, "screening": -0.02}, "alignment_and_images_included_in_r²SCAN_eV": 0.91, "reference_sites_in_r²SCAN": [{"share": 0.33, "neighbours": "4 Ga at 1.87 to 2.08 Å", "Bader_charge_e": -1.31, "shift_from_the_mean_eV": 0.1}, {"share": 0.33, "neighbours": "3 Ga at 1.84 to 1.94 Å", "Bader_charge_e": -1.3, "shift_from_the_mean_eV": 0.12}, {"is_this_atom's": true, "share": 0.33, "neighbours": "3 Ga at 1.84 to 1.94 Å", "Bader_charge_e": -1.3, "shift_from_the_mean_eV": -0.22}]}, {"line": "Ga 2p", "atom": "Ga19", "which": "the Ga whose bonds the defect changes most, or one of several such, which is on or near a site of its own, 4.1 Å from the nearest part of the defect", "neighbours_in_r²SCAN": "5 O at 1.89 to 2.04 Å", "Bader_charge_in_r²SCAN_e": 1.96, "against": "the line of Ga on the same kind of site in the perfect crystal", "shift_eV": {"r²SCAN": 1.29, "HSE06": 1.32, "PBEsol": 1.27}, "shift_from_the_mean_line_of_all_its_sites_eV": {"r²SCAN": 1.25, "HSE06": 1.28, "PBEsol": 1.2}, "agreement_between_methods": "The three methods agree on the sign. They span 0.05 eV, or 4% of their mean size.", "parts_in_r²SCAN_eV": {"initial_state": 1.35, "screening": -0.06}, "alignment_and_images_included_in_r²SCAN_eV": 0.85, "reference_sites_in_r²SCAN": [{"share": 0.5, "neighbours": "4 O at 1.84 to 1.87 Å", "Bader_charge_e": 1.91, "shift_from_the_mean_eV": 0.04}, {"is_this_atom's": true, "share": 0.5, "neighbours": "6 O at 1.94 to 2.08 Å", "Bader_charge_e": 2.0, "shift_from_the_mean_eV": -0.04}]}], "structure_in_r²SCAN": {"shape": "One N lies between the sites, with 3 O at 1.39 to 1.44 Å and 2 Ga at 2.29 to 2.30 Å. Of the host's other atoms, these have drawn apart: Ga–O from 1.94 to 2.73 Å and O–Ga from 1.94 to 2.71 Å.", "largest_force_eV_per_Å": 0.02, "triplet_above_the_closed_shell_at_this_structure_and_k_point_eV": 3.54, "nearest_and_most_shifted_atoms": {"columns": "atom, x, y and z (Å from the defect's middle), Bader charge (e), and initial-state shift (eV; Ga 2p, N 1s and O 1s) from its own site in the perfect crystal, or for one of the defect's own atoms from its reference", "rows": ["N1 0.000 0.000 0.000 +0.36 +8.46", "O2 -1.388 -0.001 -0.003 -0.83 +3.64", "O3 0.510 -1.138 -0.709 -0.83 +3.16", "O4 0.510 1.138 -0.712 -0.84 +3.17", "Ga5 1.363 -1.509 1.058 +1.93 +1.39", "Ga6 1.364 1.518 1.051 +1.93 +1.38", "O7 2.367 0.004 1.181 -1.27 +1.06", "Ga8 1.240 -0.005 -2.345 +1.99 +1.66", "O9 -0.085 -1.526 2.196 -1.29 +1.06", "O10 -0.081 1.536 2.196 -1.29 +1.06", "Ga11 -2.166 -0.006 -1.798 +1.91 +1.38", "O12 -0.686 -0.008 -2.893 -1.30 +1.18", "Ga13 -1.982 -1.623 1.571 +1.99 +1.30", "Ga14 -1.984 1.633 1.569 +1.99 +1.29", "O15 -1.563 -3.016 0.306 -1.29 +0.91", "O16 -1.555 3.021 0.308 -1.29 +0.88", "O17 1.362 -1.565 -3.486 -1.30 +1.42", "O18 1.359 1.549 -3.495 -1.30 +1.41", "Ga19 1.204 3.205 -2.323 +1.96 +1.35"]}, "references": {"N_O(-1)": "One N lies on a 4-fold site of O, with 4 Ga at 1.85 to 1.97 Å. The site of O that holds N is of kind 1 of 3, which has 4 Ga at 1.87 to 2.07 Å in the perfect crystal."}, "primitive_cell_Å": ["0.0000 3.0398 0.0000", "-1.3888 0.0000 5.6410", "6.1283 -1.5199 0.0022"], "supercell_matrix": [[-2, -2, -1], [-4, 1, 0], [1, -1, -2]], "nearest_image_Å": 12.6}, "run_times": ["r²SCAN relaxation in VASP, with core levels and a triplet's single point, 2 runs (170 to 171 atoms): 1,278 to 1,882 s each on 16 vCPUs (AMD EPYC).", "r²SCAN relaxation of the perfect cell in VASP, with core levels (170 atoms): 1,010 s on 16 vCPUs (AMD EPYC).", "r²SCAN single point in VASP, and its Bader charges in critic2, 3 runs (170 to 171 atoms): 513 to 843 s each on 16 vCPUs (AMD EPYC).", "r²SCAN single points without a core hole and with each, in VASP, from a semilocal warm-up, 4 runs (170 to 171 atoms): 1,412 to 2,180 s each on 16 vCPUs (AMD EPYC).", "HSE06 single point without a core hole, in VASP, from a semilocal warm-up, 3 runs (170 to 171 atoms): 2,257 to 3,165 s each on 16 vCPUs (AMD EPYC, Intel Xeon).", "HSE06 single point with a core hole, in VASP, from a semilocal warm-up, 9 runs (170 to 171 atoms): 2,048 to 3,428 s each on 16 vCPUs (AMD EPYC, Intel Xeon).", "PBEsol single points without a core hole and with each, in VASP, from a semilocal warm-up, 4 runs (170 to 171 atoms): 427 to 1,391 s each on 16 vCPUs (AMD EPYC, Intel Xeon).", "PBEsol single point without a core hole, in VASP, from a semilocal warm-up (170 atoms): 371 s on 16 vCPUs (AMD EPYC)."]}